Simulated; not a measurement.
{"formula": "Tl2CeNpSe4", "space_group": "P2/m", "property": "band gap", "method": {"name": "HSE06, without phonons or spin–orbit coupling", "program": "dft", "known_error": "We have no test on such magnets, and in our tests on four magnetic dioxides of actinides HSE06 missed the measured gap by 0.3 eV on average."}, "notes": ["The least direct gap is taken within one spin.", "Whether the gap is direct is judged in the zone of the magnetic cell, which is twice as large as the crystal's primitive cell and folds its bands.", "Spin–orbit coupling, which is left out, may narrow this gap.", "In our tests on 202 insulators with thallium, it took 0.15 eV off the gap in the median, and up to 1.0.", "HSE06 with spin–orbit coupling isn't set up here for magnets.", "The remaining notes are on the crystal's structure and ground state.", "r²SCAN leaves the 4f electron of trivalent Ce at the Fermi level, which can make an insulator a metal. A partly filled 4f shell has several states in r²SCAN, and a calculation can end in one that is up to 0.1 eV per atom above the lowest.", "A partly filled 5f shell has several states in r²SCAN, and a calculation can end in one that is up to 0.1 eV per atom above the lowest, with another gap and another ranking of the magnetic orders.", "The ground state's moments on neptunium are the spins alone, without the orbital moments that spin–orbit coupling brings. The real moments on neptunium, and their order, may be quite different, or they may vanish.", "r²SCAN puts the filled 5f levels of neptunium too high and the empty ones too low, so the real gap may be much wider than r²SCAN's.", "r²SCAN+rVV10 can choose the wrong magnetic order, or give one to a crystal that really has none."], "caution": "Some of these results are doubtful; see the notes after them.", "values": {"band_gap_eV": 1.77, "gap_type": "indirect", "least_direct_gap_eV": 1.92, "band_gap_with_spin_orbit_eV": null}, "structure": {"cell": {"a": 7.453, "b": 4.301, "c": 8.015, "beta": 108.03}, "sites": [["Tl", "1a", 0, 0, 0], ["Tl", "1e", 0.5, 0.5, 0], ["Ce", "1f", 0, 0.5, 0.5], ["Np", "1g", 0.5, 0, 0.5], ["Se", "2m", 0.2406, 0, 0.7122], ["Se", "2n", 0.2662, 0.5, 0.2895]], "relaxed_in": "r²SCAN+rVV10", "starting_structure": "a calculated one from the Alexandria database"}, "ground_state": {"method": "r²SCAN+rVV10", "program": "dft", "energy_above_hull_meV_per_atom": 0, "band_gap_eV": 0.89, "magnetic_order": "ferrimagnetic"}, "notes_on_the_results": {"notes": ["Both edges belong to the majority spin.", "HSE06's state is the lower of two that were found with the d or f orbitals filled differently, by 10 meV per atom."]}, "run_times": {"this_property": ["HSE06 single point with band energies, with its SCF unconverged (16 atoms, 18 k-points, bands at 11 k-points, spin-polarised): 2.8 min on 16 vCPUs (Intel Xeon).", "HSE06 single point with band energies, 2 runs (16 atoms, 18 k-points, bands at 11 k-points, spin-polarised): 37 to 48 min each on 16 vCPUs (Intel Xeon).", "PBEsol+U single point, 2 runs (16 atoms, 6 k-points, spin-polarised): 51 s to 7.3 min each on 4 vCPUs (Intel Xeon).", "PBEsol+U search for the lowest filling of the orbitals (16 atoms, 6 k-points, spin-polarised, light settings): 3.5 min on 4 vCPUs (Intel Xeon).", "Together these used 24 vCPU-hours."]}}